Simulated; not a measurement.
{"formula": "SrTe", "space_group": "Fm-3m", "property": "effective masses", "method": {"name": "r²SCAN+rVV10 without spin–orbit coupling or phonons, as the bare bands' conductivity masses, averaged over each edge's carriers at 300 K", "program": "The DFT code and BoltzTraP2 26.3.1", "known_error": "In our tests against HSE06 with spin–orbit coupling, r²SCAN's mean masses were 8% off for the electrons of 12 semiconductors and 13% off for the holes of nine, which were mostly too light."}, "notes": ["The distance to the next band is the least at one k-point, among the states within 0.1 eV of the edge.", "Spin–orbit coupling on its heavy atoms can change the masses markedly.", "Spin–orbit coupling splits a degenerate valence top, and in our tests on nine cubic crystals made the holes' density-of-states mass 1.8 times lighter.", "The remaining notes are on the crystal's structure and ground state.", "The gap in r²SCAN+rVV10 is typically 20 to 30% too narrow, by our tests.", "With spin–orbit coupling a gap in r²SCAN+rVV10 is usually too narrow, so it needn't be nearer the real one than the gap without."], "structure": {"cell": {"a": 6.666}, "sites": [["Sr", "4a", 0, 0, 0], ["Te", "4b", 0.5, 0.5, 0.5]], "relaxed_in": "r²SCAN+rVV10", "starting_structure": "a calculated one from the Materials Project"}, "values": {"electron_mass_mₑ": 0.36, "electron_density_of_states_mass_mₑ": 0.91, "effective_density_of_conduction_states_at_300_K_per_cm3": 2.2e+19, "conduction_bottom_at": "X", "distance_to_the_next_conduction_band_eV": 2.44, "hole_mass_mₑ": 0.65, "hole_density_of_states_mass_mₑ": 1.3, "effective_density_of_valence_states_at_300_K_per_cm3": 3.8e+19, "valence_top_at": "Γ", "distance_to_the_next_valence_band_eV": 0.0}, "ground_state": {"method": "r²SCAN+rVV10", "program": "dft", "energy_above_hull_meV_per_atom": 0, "magnetic_order": "none"}, "notes_on_the_results": {"notes": ["Three bands meet at the valence top."]}, "run_times": {"this_property": ["r²SCAN+rVV10 single point with band energies, 6 runs (2 atoms, 5×5×5 k-mesh): from 3 s (bands at 96 k-points) to 9 s (bands at 320 k-points) on 4 vCPUs, summing to 31 s.", "BoltzTraP2, band interpolation and Boltzmann transport (2 atoms, 4 bands, 317 irreducible k-points): 26 s on 4 vCPUs (AMD EPYC).", "Together these used 3.8 vCPU-minutes."]}}